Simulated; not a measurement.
{"formula": "LaPtAlO6", "space_group": "P312", "property": "relaxed structure and formation energy", "method": {"name": "r²SCAN", "program": "our DFT code", "known_error": "On oxides and halides in our tests, it missed measured formation enthalpies by 0.07 eV per atom and volumes by 1% on average. Its competing phases and elements may have used any of our builds. Put on one zero, their energies agreed within 0.13 meV per atom in nine of ten, but about one magnetic run in fifty ended in another state."}, "notes": ["A learned potential took the relaxation's first steps, and DFT finished it. No distortion of lower symmetry was looked for, except any that an order of spins or orbitals brings, so the crystal may be unstable against one.", "The values with spin–orbit coupling rest on a further run, with no atom moved and the spins started along c. All the others leave it out. In our tests on six compounds, our DFT code and VASP differed by 0.01 eV per atom on average in the coupling's effect on the formation energy.", "The hull is built from a list of measured and predicted phases of these elements, in the same method. Most of those were relaxed by a learned potential and then loosely by DFT, which in a few left the potential's cell as it was.", "In our tests the cohesive energies of 22 transition metals missed by 0.4 eV per atom on average, and a compound carries its elements' errors in proportion.", "The formation energy is relative to double hcp La, fcc Pt, fcc Al and O₂ molecules.", "Our list of phases has no other structure of this formula, so none was compared.", "Its gap is called direct or indirect in the zone of the magnetic cell, which is twice as large as the crystal's primitive cell and folds its bands.", "The magnetic orders were compared without spin–orbit coupling, which is strong on Pt, and can change which is lowest.", "r²SCAN can choose the wrong magnetic order, or give one to a crystal that really has none."], "caution": "Some of these results are doubtful; see the notes after them.", "values": {"formation_energy_eV_per_atom": -2.111, "energy_above_hull_meV_per_atom": 130, "cohesive_energy_eV_per_atom": 5.47, "band_gap_eV": 0.08, "gap_is_direct": false, "least_direct_gap_eV": 0.19, "density_g_per_cm3": 6.5, "volume_Å3_per_atom": 12.96, "magnetic_order": "antiferromagnetic", "kind_of_order_is_decided_in_this_method": true, "net_moment_μB_per_formula_unit": 0.0, "formation_energy_with_spin_orbit_eV_per_atom": -2.127, "band_gap_with_spin_orbit_eV": 0.0, "dimensions_of_bonding": 3, "is_polar": false, "nearest_neighbours_Å": {"Al–O": 1.9, "Pt–O": 1.95, "La–O": 2.44}, "neighbours": {"La": "6 O at 2.44 Å [LaO₆ octahedron, angles 83 to 98°]", "Pt": "6 O at 1.95 Å [PtO₆ octahedron, angles 80 to 94°]", "Al": "6 O at 1.90 Å [AlO₆ octahedron, angles 82 to 94°]", "O": "1 Al at 1.90 Å, 1 Pt at 1.95 Å (Al–O–Pt 99°) and 1 La at 2.44 Å"}, "shortest_distances_of_other_pairs_Å": {"Pt–Al": 2.93, "La–Pt": 3.93, "La–Al": 3.93}, "lowest_mixture_of_other_formulas": [{"formula": "La4Pt6O19", "space_group": "I23", "share_of_atoms": 0.537, "formation_energy_eV_per_atom": -1.779, "structure_is_from": "Alexandria"}, {"formula": "Al2O3", "space_group": "R-3c", "share_of_atoms": 0.185, "formation_energy_eV_per_atom": -3.308, "structure_is_from": "the Materials Project"}, {"formula": "LaAlO3", "space_group": "R-3c", "share_of_atoms": 0.185, "formation_energy_eV_per_atom": -3.617, "structure_is_from": "the Materials Project"}, {"formula": "O2", "space_group": "C2/m", "share_of_atoms": 0.093, "formation_energy_eV_per_atom": -0.028, "structure_is_from": "the Materials Project"}], "energy_above_that_mixture_meV_per_atom": 130}, "structure": {"cell": {"a": 5.067, "c": 5.246}, "sites": [["La", "1a", 0, 0, 0], ["Pt", "1d", "1/3", "2/3", 0.5], ["Al", "1f", "2/3", "1/3", 0.5], ["O", "6l", 0.3714, 0.0076, 0.2996]], "relaxed_in": "r²SCAN", "before_relaxation": {"source": "a calculated one from the Alexandria database", "space_group": "P312", "cell": {"a": 5.132, "c": 5.247}, "sites": [["La", "1a", 0, 0, 0], ["Pt", "1d", "1/3", "2/3", 0.5], ["Al", "1f", "2/3", "1/3", 0.5], ["O", "6l", 0.3704, 0.0095, 0.2977]]}}, "notes_on_the_results": {"notes": ["Through its 6 O, La shares corners with 6 Pt and 6 Al. Through its 6 O, Pt shares edges with 3 Al, and corners with 6 La. Through its 6 O, Al shares edges with 3 Pt, and corners with 6 La.", "With spin–orbit coupling it has no gap, as the valence and conduction bands overlap by at least 0.21 eV.", "Without a U, the gap in r²SCAN of a compound with moments on an open d shell can be several times too narrow.", "By the formula's charges, its Pt has four 5d electrons, and in an octahedron spin–orbit coupling usually leaves such an ion with no moment (J = 0). So the real crystal may well have no moments on Pt, and no order of them. In our tests K₂OsBr₆ and Ba₂YIrO₆ kept their moments even with the coupling, though both are really non-magnetic (Warzanowski et al., doi:10.1103/PhysRevB.108.125120, 2023; and Hammerath et al., arXiv:1707.06027, 2017)."]}, "run_times": {"relaxation_and_ground_state": ["The learned potential PET-MAD, first guess at the structure, which DFT may not use (9 atoms): 12 s on 4 vCPUs (AMD EPYC).", "Our DFT code, r²SCAN single point, 6 runs: from 8 s (9 atoms, 6×6×6 k-mesh, light settings) to 15 s (18 atoms, 108 k-points, spin-polarised, light settings) on 4 vCPUs (AMD EPYC), summing to 65 s.", "Our DFT code, r²SCAN single point, 6 runs (spin-polarised): from 10 s (18 atoms, 96 k-points, light settings) to 19 s (36 atoms, 48 k-points, light settings) on 16 vCPUs (AMD EPYC), summing to 79 s.", "Our DFT code, r²SCAN relaxation (9 atoms, 448 k-points, spin-polarised, 6 steps): 15 s on 16 vCPUs (AMD EPYC).", "Our DFT code, r²SCAN single point with band energies, 3 runs (18 atoms, 500 k-points, spin-polarised): from 18 s (bands at 16 k-points) to 29 s (bands at 87 k-points) on 16 vCPUs (AMD EPYC), summing to 67 s.", "Our DFT code, r²SCAN single point with band energies (18 atoms, 75 k-points, bands at 11 k-points, spin-polarised): 23 s on 4 vCPUs (AMD EPYC).", "Our DFT code, r²SCAN+SOC single point with band energies (18 atoms, 75 k-points, bands at 11 k-points): 21 s on 16 vCPUs (AMD EPYC).", "Together these used 55 vCPU-minutes."]}}